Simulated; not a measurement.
{"formula": "Ba10Al3Ge7", "space_group": "P6_3/mcm", "property": "magnetic moments under pressure", "method": {"name": "r²SCAN, from cells of slightly less and more volume with the shape and atoms relaxed, at 0 K", "program": "dft", "known_error": "In our tests of r²SCAN on three strongly magnetic metals, the net moment's fall with pressure was within 12% of the measured one in two of them, but three times too small in YFe₂, and in 29 crystals whose d ln m/d ln V was 1 or more, another meta-GGA found no magnetic order in half, and typically differed by a factor of two in the rest."}, "caution": "The crystal's structure or ground state is in some doubt; see the notes after the results.", "values": {"log_moment_slope_with_log_volume": null, "hydrostatic_bulk_modulus_GPa": 31.3}, "structure": {"cell": {"a": 9.805, "c": 16.578}, "sites": [["Ba", "4c", "1/3", "2/3", 0.25], ["Ba", "4d", "1/3", "2/3", 0], ["Ba", "12k", 0.259, 0, 0.1005], ["Al", "6g", 0.7309, 0, 0.25], ["Ge", "2a", 0, 0, 0.25], ["Ge", "12k", 0.3924, 0, 0.6182]], "relaxed_in": "r²SCAN", "starting_structure": "a measured one from the Crystallography Open Database"}, "ground_state": {"method": "r²SCAN", "program": "dft", "energy_above_hull_meV_per_atom": 0, "magnetic_order": "ferromagnetic", "kind_of_order_is_decided_in_this_method": false}, "notes_on_the_results": {"notes": ["With 2% less and more volume (steps of 0.02 in ln V), and the shape and atoms relaxed, in the same magnetic order, the pressure changes by +0.65 and −0.60 GPa, which is a bulk modulus of 31.3 GPa. Each 1% of volume changes a by 0.30% and c by 0.40%.", "The moments are too weak for a slope, at 0.049 μB per atom. From the squeezed cell to the stretched one, the integral of the spin density's size is 0.049, 0.049 and 0.049 μB per atom.", "The remaining notes are on the crystal's structure and ground state.", "The magnetic order is undecided, since a rougher run with opposed spins, which are slight within the atomic spheres, ended near or below parallel spins and wasn't followed up. DFT often gives a metal weak moments that the real one lacks, so this one's may not be real."]}, "run_times": {"this_property": ["r²SCAN relaxation in a fixed cell, 5 runs (40 atoms, 75 k-points, spin-polarised): from 64 s (1 step) to 1.9 min (4 steps) on 16 vCPUs, summing to 7.4 min."]}}